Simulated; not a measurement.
{"series": "Loss of an alkene from NEtMe in Zr(NEtMe)Z3, in the gas", "what_changes": "the ligand Z, which stays", "about": "These values are gathered from the members' own records, and the series may have further members that aren't given here. A pair of members is compared in the methods that have both. The methods disagree on it if two put it in opposite orders, each by more than any stated margin, and it's otherwise too close to tell if one is within that margin. Signs are counted likewise. A percentage is null where the mean size is within the margin. Agreement between methods doesn't show that they're right.", "quantities": [{"quantity": "the reaction's enthalpy at 298 K, in kJ/mol", "methods_and_checks": ["Single points, in Gaussian bases, on PBE0-D3(BJ) structures, with shared vibrational and spin–orbit terms. CCSD(T) is in a triple-zeta basis, with MP2's correction to quadruple zeta. A member may never have been made. The check that follows covers only the members that are marked as within it. On 16 measured enthalpies of reductive elimination (of H2, CH4, SiH4 or a halogen, mostly from groups 13 and 14), ωB97M-V is off by a mean of 11 kJ/mol (3.7%), and passes the marks that were set beforehand."], "members": [{"member": "ZrCl3(NEtMe) (Z = Cl)", "ωB97M-V": 88.3, "PBE0-D3(BJ)": 103.0, "r²SCAN-D4": 94.1, "ωB97M(2)": 93.6, "CCSD(T)": 88.6}, {"member": "Zr(NMe2)3(NEtMe) (Z = NMe2, dimethylamido)", "ωB97M-V": 87.6, "PBE0-D3(BJ)": 101.2, "r²SCAN-D4": 93.3, "ωB97M(2)": 90.8, "CCSD(T)": 86.3}, {"member": "Zr(NEtMe)4 (Z = NEtMe, ethylmethylamido)", "ωB97M-V": 76.7, "PBE0-D3(BJ)": 92.2, "r²SCAN-D4": 81.3, "ωB97M(2)": 80.0}, {"member": "Zr(NEtMe)(OMe)3 (Z = OMe, methoxo)", "ωB97M-V": 84.8, "PBE0-D3(BJ)": 98.8, "r²SCAN-D4": 90.8, "ωB97M(2)": 88.1, "CCSD(T)": 83.8}], "agreement": {"margin": 4.0, "all methods": {"on_each_member's_sign": {"agree": 4, "disagree": 0}, "on_each_pair's_order": {"agree": 3, "disagree": 0, "too_close_to_tell": 3}}, "PBE0-D3(BJ) against ωB97M-V": {"on_each_member's_sign": {"agree": 4, "disagree": 0}, "on_each_pair's_order": {"agree": 3, "disagree": 0, "too_close_to_tell": 3}, "mean_difference": 14.5, "mean_absolute_difference_as_percent_of_the_mean_size": 17.1, "mean_absolute_difference_in_changes_between_members_as_percent_of_their_mean_size": 17.0}, "r²SCAN-D4 against ωB97M-V": {"on_each_member's_sign": {"agree": 4, "disagree": 0}, "on_each_pair's_order": {"agree": 3, "disagree": 0, "too_close_to_tell": 3}, "mean_difference": 5.52, "mean_absolute_difference_as_percent_of_the_mean_size": 6.6, "mean_absolute_difference_in_changes_between_members_as_percent_of_their_mean_size": 11.4}, "ωB97M(2) against ωB97M-V": {"on_each_member's_sign": {"agree": 4, "disagree": 0}, "on_each_pair's_order": {"agree": 3, "disagree": 0, "too_close_to_tell": 3}, "mean_difference": 3.77, "mean_absolute_difference_as_percent_of_the_mean_size": 4.5, "mean_absolute_difference_in_changes_between_members_as_percent_of_their_mean_size": 16.8}, "CCSD(T) against ωB97M-V": {"on_each_member's_sign": {"agree": 3, "disagree": 0}, "on_each_pair's_order": {"agree": 0, "disagree": 0, "too_close_to_tell": 3}, "mean_difference": -0.667, "mean_absolute_difference_as_percent_of_the_mean_size": 1.0, "mean_absolute_difference_in_changes_between_members_as_percent_of_their_mean_size": null}}}, {"quantity": "the saddle point's enthalpy over the separate reactants at 298 K, in kJ/mol", "methods_and_checks": ["Single points, in Gaussian bases, on PBE0-D3(BJ) structures, with shared vibrational and spin–orbit terms. CCSD(T) is in a triple-zeta basis, with MP2's correction to quadruple zeta. A member may never have been made. The check that follows covers only the members that are marked as within it. A check on 9 measured activation energies (of β-hydride elimination from alkyls of B, Al and Ga, and of the decay of SiH4, Si2H6 and GeH4) missed its marks, as only 5 gave a saddle in PBE0. With ωB97M-V added for such saddles, 9 of the same cases give one, and ωB97M-V is off by a mean of 10 kJ/mol (6.3%), and most on Si2H6, whose saddle lies under its products. Its changes between like molecules are 83% off, and too few are clear for a verdict."], "members": [{"member": "ZrCl3(NEtMe) (Z = Cl)", "ωB97M-V": 312.7, "PBE0-D3(BJ)": 304.5, "r²SCAN-D4": 286.5, "ωB97M(2)": 310.3, "CCSD(T)": 309.2}, {"member": "Zr(NMe2)3(NEtMe) (Z = NMe2, dimethylamido)", "ωB97M-V": 274.0, "PBE0-D3(BJ)": 266.7, "r²SCAN-D4": 262.3, "ωB97M(2)": 274.6, "CCSD(T)": 272.0}, {"member": "Zr(NEtMe)4 (Z = NEtMe, ethylmethylamido)", "ωB97M-V": 265.1, "PBE0-D3(BJ)": 259.2, "r²SCAN-D4": 255.4, "ωB97M(2)": 265.6}, {"member": "Zr(NEtMe)(OMe)3 (Z = OMe, methoxo)", "ωB97M-V": 278.9, "PBE0-D3(BJ)": 272.9, "r²SCAN-D4": 267.8, "ωB97M(2)": 279.5, "CCSD(T)": 278.0}], "agreement": {"margin": 4.0, "all methods": {"on_each_member's_sign": {"agree": 4, "disagree": 0}, "on_each_pair's_order": {"agree": 6, "disagree": 0}}, "PBE0-D3(BJ) against ωB97M-V": {"on_each_member's_sign": {"agree": 4, "disagree": 0}, "on_each_pair's_order": {"agree": 6, "disagree": 0}, "mean_difference": -6.85, "mean_absolute_difference_as_percent_of_the_mean_size": 2.4, "mean_absolute_difference_in_changes_between_members_as_percent_of_their_mean_size": 5.6}, "r²SCAN-D4 against ωB97M-V": {"on_each_member's_sign": {"agree": 4, "disagree": 0}, "on_each_pair's_order": {"agree": 6, "disagree": 0}, "mean_difference": -14.7, "mean_absolute_difference_as_percent_of_the_mean_size": 5.2, "mean_absolute_difference_in_changes_between_members_as_percent_of_their_mean_size": 33.9}, "ωB97M(2) against ωB97M-V": {"on_each_member's_sign": {"agree": 4, "disagree": 0}, "on_each_pair's_order": {"agree": 6, "disagree": 0}, "mean_difference": -0.175, "mean_absolute_difference_as_percent_of_the_mean_size": 0.4, "mean_absolute_difference_in_changes_between_members_as_percent_of_their_mean_size": 6.2}, "CCSD(T) against ωB97M-V": {"on_each_member's_sign": {"agree": 3, "disagree": 0}, "on_each_pair's_order": {"agree": 3, "disagree": 0}, "mean_difference": -2.13, "mean_absolute_difference_as_percent_of_the_mean_size": 0.7, "mean_absolute_difference_in_changes_between_members_as_percent_of_their_mean_size": 6.7}}}]}